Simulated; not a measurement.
{"material": "a (111) superlattice of perovskite SrTiO₃ and CaZrO₃, with 1 and 1 planes of cations in turn, stress-free", "wanted": "its permittivity, soft modes and gap, as a capacitor's dielectric", "series": ["a (111) superlattice of perovskite SrTiO₃ and another oxide, with 1 and 1 planes of cations in turn, stress-free: that oxide changes", "a (hkl) superlattice of perovskite SrTiO₃ and CaZrO₃, with 1 and 1 planes of cations in turn, stress-free: the layers' plane changes", "a (111) superlattice of perovskite SrTiO₃ and CaZrO₃, stress-free: the number of planes of each changes"], "method": "Plane-wave PAW DFT in VASP 6.6.1 (a patched build, r10 and r13), at 0 K and without spin, in a neutral periodic cell, Sr₄Ca₄Ti₄Zr₄O₂₄. It has a cutoff of 600 eV, mostly the GW potentials, a correction for Pulay stress, and 8 k-points, moved a quarter of a step off Γ. The learned potential PET-MAD searched for distortions from 34 shaken starts, and PBEsol relaxed its lowest minimum. Each functional relaxed the atoms and the lattice itself, and went on downhill wherever a vibration at Γ was unstable, alone or with a strain, whose stiffness was taken from the learned potential. So only distortions with this cell's period were tried. Force constants are by central differences: along all 117 directions in PBEsol, and along the soft and polar ones (17 in r²SCAN+rVV10 and 19 in the LDA) in the others, with PBEsol's between the rest. Optical permittivities and Born charges are by perturbation theory, which VASP doesn't have for meta-GGAs. So each permittivity that is labelled r²SCAN+rVV10 has that functional's structure and forces, but PBEsol's optical part and Born charges on that structure. For fields of 1 MV/cm, the atoms are relaxed at fixed strain under the field's forces on their zero-field Born charges, with the symmetry that the field leaves. Gaps are on a finer mesh through Γ. A hybrid's is for the r²SCAN+rVV10 structure, as PBEsol's gap there plus the hybrid's change from it on a coarse mesh. The dielectric-dependent hybrid is PBE0 with its share of exact exchange set to 1 over PBEsol's mean optical permittivity there. In the LDA the force constants and the relaxations in a field have a real-space grid twice as fine as the structure's, since the force on Zr is sensitive to it.", "definitions": "Permittivities are relative and at fixed strain, for one domain with classical ions at 0 K, and have no part from moving walls, hopping defects or carriers. a, b and c are the conventional axes of the ideal perovskite structure, as this cell deforms them. Where it shears them, values along a, b and c are along the three perpendicular directions that lie nearest to them. A mean is a third of the trace. A numerical range is for every force constant being 0.1 eV/Å² stiffer or softer, and a permittivity is given as over a value where a direction that carries a dipole is too flat to resolve. The permittivity between two fields is the change in electric displacement over the change in field, each applied to the relaxed cell. An axis's soft mode is the lowest transverse vibration that gives at least a tenth of the ions' permittivity along it, or else the one that gives most. Where several give about a tenth, a slight change in the forces can change which that is. A negative frequency is an imaginary one. A polar distortion is one that allows a polarisation which the ions on their ideal sites wouldn't, and may be only a dopant's off-centring. Shifts are from the nearest ideal sites, less the anions' mean shift. Their polarisation has no part from the electrons, and includes that of the atoms that move around a dopant or vacancy, which isn't ferroelectricity. Space groups hold within 0.012 Å, and coordinations are Hoppe's effective ones. A cell's framework is the bonds of the cations on Ti's sites, up to 1.3 times each one's mean length. The cell counts as its phase while it keeps most of the ideal framework's bonds, gains few others, and keeps roughly its shape, so it may be tilted, distorted, or rebuilt around a dopant.", "known_errors": ["Against measurements, where the first method is judged by marks that were set beforehand. In these checks alone, a cell with any polar distortion counts as having a 1/ε of 0, since none of the measured crystals is ferroelectric.", "1/ε of titanates and KTaO₃ at room temperature, in r²SCAN+rVV10, PBEsol and the LDA: 5 values are off by a mean 46%, 61% and 32%, or with signs −43%, −61% and −12% (mark 20%). That misses. Scored again afterwards, with each polar cell's own permittivity: 5 values are off by a mean 36%, 42% and 32%, or with signs −33%, −41% and −12%.", "1/ε of rutile, titanates and BaZrO₃ under 50 K, in r²SCAN+rVV10, PBEsol and the LDA: 6 values are off by a mean 32%, 49% and 31%, or with signs −27%, −49% and −2.7% (mark 20%). That misses.", "1/ε between undoped oxides or their axes, in r²SCAN+rVV10, PBEsol and the LDA: 20 changes are off by 23%, 24% and 26% of their mean size (mark 50%); the sign is right in 20, 20 and 20 of 20 (mark 80%). That passes. Scored again afterwards, with each polar cell's own permittivity: 20 changes are off by 24%, 26% and 26% of their mean size; the sign is right in 20, 19 and 20 of 20.", "Whether a crystal, alloy or strained film is ferroelectric when cold, in r²SCAN+rVV10, PBEsol and the LDA: it's right in 17, 15 and 17 of 19 (mark 80%). That passes.", "SrTiO₃'s permittivity between ±1 MV/cm at room temperature, from a fit that is probably extrapolated, and which of two directions in rutile a field lowers more, in r²SCAN+rVV10, PBEsol and the LDA: 1 value is off by 39%, 54% and 17%, or with signs 39%, 54% and 17% (mark 30%); the sign is right in 1, 1 and 1 of 1 (mark 100%). That misses.", "Undoped oxides' soft modes at room temperature, in r²SCAN+rVV10, PBEsol and the LDA: 11 values are off by a mean 17%, 27% and 15%, or with signs −14%, −27% and −9% (mark 15%). That misses.", "Undoped oxides' lattice constants at room temperature, in r²SCAN+rVV10, PBEsol and the LDA: 12 values are off by a mean 0.2%, 0.3% and 1.2%, or with signs −0.2%, −0.3% and −1.2% (mark 0.5%). That passes.", "Undoped oxides' optical permittivity, which for the first method is PBEsol's on its structure, in r²SCAN+rVV10, PBEsol and the LDA: 7 values are off by a mean 15%, 16% and 15%, or with signs 15%, 16% and 15% (mark 10%). That misses.", "Undoped oxides' gaps, mostly optical ones, in HSE06, the dielectric-dependent hybrid, r²SCAN+rVV10, PBEsol and the LDA: 18 values are off by a mean 8%, 6%, 29%, 42% and 40%, or with signs −2.6%, 3.0%, −29%, −42% and −40% (mark 10%); 11 changes are off by 38%, 20%, 38%, 48% and 43% of their mean size (mark 50%); the sign is right in 10, 11, 10, 9 and 10 of 11 (mark 80%). That passes.", "No superlattice has a check against measurements.", "Undoped SrTiO₃ is slightly ferroelectric here in r²SCAN+rVV10 and PBEsol, but not in the LDA, so a change that undoes this can raise its permittivity. The real crystal isn't polar even when cold, because of its ions' quantum motion, which is left out here.", "A ferroelectric cell's permittivity is that of one frozen domain. So a dopant or strain that makes it more polar can lower it here, and yet raise it at room temperature, by bringing the Curie point nearer. No such permittivity has a check against measurements.", "A finer k-mesh moved a soft mode's force constant by up to 0.1 eV/Å² in rutile, anatase and SrTiO₃, which is about 3% of a permittivity of 100, and 30% of one of 1,000. Equivalent axes can differ by as much. Four cases were repeated whole on finer meshes, which moved their gaps by under 1%.", "In the first 63 repeats in Quantum ESPRESSO, with other potentials, PBEsol's 1/ε differed by a median 3%. Soft crystals differed more: KTaO₃'s permittivity was about 330 here and 2,500 there, and BaO's 109 and 75.", "The learned potential slightly favours polar forms. Of the first 135 cells that were searched again from another seed, two ended lower, by 1 and 4 meV per formula unit. "], "doubts": ["Some of these results are doubtful; see the notes after them."], "static_permittivity_normal_to_the_layers": {"r²SCAN+rVV10": 56.7, "LDA": 51.2}, "static_permittivity_along_a_b_c": {"r²SCAN+rVV10": [56.3, 56.3, 62.6], "LDA": [50.1, 50.1, 56.7]}, "mean_static_permittivity": {"r²SCAN+rVV10": 58.4, "LDA": 52.3}, "principal_static_permittivities": {"r²SCAN+rVV10": [53.2, 59.5, 62.6], "LDA": [47.7, 52.5, 56.8]}, "optical_permittivity_along_a_b_c": {"LDA": [5.39, 5.39, 5.36]}, "normal to the layers": {"static_permittivity's_numerical_range": {"r²SCAN+rVV10": [55.0, 58.6], "LDA": [49.7, 52.7]}, "permittivity_between_fields_of_±1_MV_per_cm": {"r²SCAN+rVV10": 56.3, "LDA": 51.0}, "polarisation_gained_in_each_field_uC_per_cm2": {"r²SCAN+rVV10": [4.76, 5.03], "LDA": [4.32, 4.54]}, "energy_stored_in_each_field_J_per_cm3": {"r²SCAN+rVV10": [2.35, 2.5], "LDA": [2.13, 2.29]}}, "soft_mode_along_a_b_c_per_cm": {"r²SCAN+rVV10": [188, 188, 131], "LDA": [195, 195, 132]}, "its_share_of_the_ions'_permittivity": {"r²SCAN+rVV10": [0.26, 0.26, 0.19], "LDA": [0.26, 0.26, 0.16]}, "gap_eV": {"r²SCAN+rVV10": 3.36, "LDA": 2.95, "HSE06": 4.52, "dielectric-dependent hybrid": 4.67}, "dielectric-dependent_hybrid's_share_of_exact_exchange": 0.186, "space_group": {"r²SCAN+rVV10": "Pc, with a polar distortion", "PBEsol": "Pc, with a polar distortion", "LDA": "Pc, with a polar distortion"}, "a_b_c_A": {"r²SCAN+rVV10": [3.96, 3.96, 3.947], "LDA": [3.918, 3.918, 3.901]}, "angles_deg": {"r²SCAN+rVV10": [90.1, 90.1, 90.7], "LDA": [90.2, 90.2, 90.9]}, "volume_per_formula_unit_A3": {"r²SCAN+rVV10": 61.9, "LDA": 59.89}, "mean_polar_shift_of_Ti_along_a_b_c_A": {"r²SCAN+rVV10": [0.009, 0.009, 0.003], "LDA": [0.009, 0.009, 0.001]}, "polarisation_of_the_ions'_shifts_by_formal_charges_uC_per_cm2": {"r²SCAN+rVV10": 2.9, "LDA": 3.1}, "mean_angle_at_the_anions_that_join_octahedra_deg": {"r²SCAN+rVV10": 155.2, "LDA": 153.9}, "what_explains_them_in_r²SCAN+rVV10": {"by_element": {"Sr": {"mean_bond_A": 2.649, "shortest_bond_A": 2.472, "coordination": 8.6, "largest_shift_A": 0.13}, "Ca": {"mean_bond_A": 2.5, "shortest_bond_A": 2.376, "coordination": 7.2, "largest_shift_A": 0.27}, "Zr": {"mean_bond_A": 2.086, "shortest_bond_A": 2.076, "coordination": 6.0, "largest_shift_A": 0.03}, "Ti": {"mean_bond_A": 1.966, "shortest_bond_A": 1.949, "coordination": 6.0, "largest_shift_A": 0.02}, "O": {"largest_shift_A": 0.52}}, "framework's_bonds": {"ideal": 48, "lost": 0, "new": 0}, "valence_edge": {"over_the_mean_potential_at_the_oxygen_cores_eV": 121.67, "elements'_shares": {"O": 0.95}}, "conduction_edge": {"over_the_mean_potential_at_the_oxygen_cores_eV": 125.03, "elements'_shares": {"Ti": 0.75, "Zr": 0.17, "O": 0.05}}}, "changes": {"from": "perovskite SrTiO₃, stress-free", "1000 over the mean static permittivity": {"r²SCAN+rVV10": 15.6, "LDA": 17.6, "methods_agree_on_the_sign": "yes"}, "the gap, in eV": {"r²SCAN+rVV10": 0.98, "LDA": 0.97, "HSE06": 1.03, "dielectric-dependent hybrid": 1.25, "methods_agree_on_the_sign": "yes"}}, "r²SCAN+rVV10_structure": {"cell_A": [[7.92, -0.049, -0.01], [-0.049, 7.92, -0.01], [-0.01, -0.01, 7.895]], "fractional_positions": {"Sr": "0.0095 0.9858 0.0005; 0.9858 0.5095 0.5005; 0.4858 0.0095 0.5005; 0.5095 0.4858 0.0005", "Ca": "0.9827 0.0288 0.4998; 0.0288 0.4827 0.9998; 0.5288 0.9827 0.9998; 0.4827 0.5288 0.4998", "Zr": "0.2529 0.2482 0.2512; 0.2482 0.7529 0.7512; 0.7482 0.2529 0.7512; 0.7529 0.7482 0.2512", "Ti": "0.2513 0.2495 0.7501; 0.2495 0.7513 0.2501; 0.7495 0.2513 0.2501; 0.7513 0.7495 0.7501", "O": "0.2066 0.2300 0.9920; 0.9928 0.2770 0.2854; 0.2055 0.9908 0.2949; 0.3026 0.2869 0.5080; 0.0065 0.2787 0.7132; 0.2062 0.0077 0.7050; 0.2869 0.8026 0.0080; 0.0077 0.7062 0.2050; 0.2787 0.5065 0.2132; 0.2300 0.7066 0.4920; 0.9908 0.7055 0.7949; 0.2770 0.4928 0.7854; 0.7869 0.3026 0.0080; 0.5077 0.2062 0.2050; 0.7787 0.0065 0.2132; 0.7300 0.2066 0.4920; 0.4908 0.2055 0.7949; 0.7770 0.9928 0.7854; 0.7066 0.7300 0.9920; 0.4928 0.7770 0.2854; 0.7055 0.4908 0.2949; 0.8026 0.7869 0.5080; 0.5065 0.7787 0.7132; 0.7062 0.5077 0.7050"}}, "notes_on_the_results": {"doubts": ["In r²SCAN+rVV10, PBEsol and the LDA the cell is polar, so its permittivity may be a frozen ferroelectric's, and far from that at room temperature."]}, "run_times": ["a search with the learned potential PET-MAD, 3 runs (20 to 40 atoms): 64 to 170 s each on 16 vCPUs (AMD EPYC).", "PBEsol relaxation in VASP, 2 runs (40 atoms): 267 to 450 s each on 32 vCPUs (AMD EPYC).", "PBEsol forces on displaced atoms in VASP, 4 runs (40 atoms): 1,754 to 2,192 s each on 32 vCPUs (AMD EPYC).", "r²SCAN+rVV10 relaxation in VASP (40 atoms): 1,233 s on 32 vCPUs (AMD EPYC).", "PBEsol permittivity and Born charges by perturbation theory in VASP, 2 runs (40 atoms): 1,841 to 2,537 s each on 32 vCPUs (AMD EPYC).", "r²SCAN+rVV10 forces on displaced atoms in VASP, 4 runs (40 atoms): 798 to 1,445 s each on 32 vCPUs (AMD EPYC, Intel Xeon).", "LDA relaxation in VASP (40 atoms): 266 s on 32 vCPUs (AMD EPYC).", "LDA forces on displaced atoms in VASP, 4 runs (40 atoms): 262 to 1,380 s each on 32 vCPUs (AMD EPYC, Intel Xeon).", "r²SCAN+rVV10 relaxation under constant forces in VASP, 2 runs (40 atoms): 757 to 1,175 s each on 32 vCPUs (AMD EPYC).", "r²SCAN+rVV10 levels on a fine mesh in VASP (40 atoms): 1,089 s on 32 vCPUs (AMD EPYC).", "PBEsol relaxation under constant forces in VASP, 2 runs (40 atoms): 381 s each on 32 vCPUs (AMD EPYC, Intel Xeon).", "PBEsol levels on a fine mesh in VASP, 2 runs (40 atoms): 598 to 681 s each on 32 vCPUs (AMD EPYC, Intel Xeon).", "LDA permittivity and Born charges by perturbation theory in VASP (40 atoms): 1,596 s on 32 vCPUs (AMD EPYC).", "LDA relaxation under constant forces in VASP, 2 runs (40 atoms): 279 to 338 s each on 32 vCPUs (Intel Xeon).", "LDA levels on a fine mesh in VASP (40 atoms): 569 s on 32 vCPUs (AMD EPYC).", "HSE06 single point in VASP, 3 runs (20 to 40 atoms): 371 to 1,282 s each on 32 vCPUs (AMD EPYC).", "dielectric-dependent hybrid single point in VASP (40 atoms): 1,256 s on 32 vCPUs (AMD EPYC).", "PBEsol relaxation in VASP, 4 runs (20 atoms): 86 to 316 s each on 16 vCPUs (AMD EPYC, Intel Xeon).", "PBEsol forces on displaced atoms in VASP, 4 runs (20 atoms): 560 to 1,289 s each on 16 vCPUs (AMD EPYC).", "r²SCAN+rVV10 relaxation in VASP, 3 runs (20 atoms): 293 to 1,237 s each on 16 vCPUs (AMD EPYC).", "PBEsol permittivity and Born charges by perturbation theory in VASP, 2 runs (20 atoms): 764 to 1,308 s each on 16 vCPUs (AMD EPYC).", "r²SCAN+rVV10 forces on displaced atoms in VASP, 5 runs (20 atoms): 593 to 871 s each on 16 vCPUs (AMD EPYC).", "LDA relaxation in VASP, 2 runs (20 atoms): 154 to 856 s each on 16 vCPUs (AMD EPYC).", "LDA forces on displaced atoms in VASP, 3 runs (20 atoms): 135 to 442 s each on 16 vCPUs (AMD EPYC).", "PBEsol levels on a fine mesh in VASP, 2 runs (20 atoms): 126 to 176 s each on 16 vCPUs (AMD EPYC)."]}